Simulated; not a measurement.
{"material": "amorphous B₀.₇Dy₀.₃O₁.₅ on Si", "family": "amorphous insulators on silicon, germanium and other cubic channels", "design": {"channel": "Si", "host": "B", "guest": "Dy", "share": 0.3, "nitrogen": 0}, "what": "one periodic stack of amorphous B₀.₇Dy₀.₃O₁.₅ and Si(001), with two interfaces", "formula": "Dy15B35O91Si88", "method": "A stack is periodic, with two abrupt interfaces on Si(001), and has no native oxide, interlayer, hydrogen or fixed charge. The insulator has just enough extra anions to take the electrons of the faces' cut bonds. The insulator was melted and quenched between the faces by the learned potential PET-MAD, with every mass set to 25 u, under restraints that keep the channel whole, its back bonds free of anions, the anions apart and the film unpolarised. Then r²SCAN relaxed it for up to about eight steps at one k-point, with the channel's inner planes held, and lined up the two sides by the potentials at their atoms. The insulator's edges are medians over 6 cells of the glass alone, which PET-MAD quenched and r²SCAN relaxed. They are from PBE0 with 1/ε∞ of exact exchange, in one snapshot of PET-MAD's zero-point and 300 K vibrations. The channel's edges are HSE06's at r²SCAN's lattice, with the valence edge raised as spin–orbit coupling raises r²SCAN's. The code is our DFT code, but for the channel's lattice and spin–orbit shift and the glass's ε∞, which are VASP's.", "check_against_measurements": {"summary": "This method failed its check, against internal photoemission from one group on 12 channels and photoemission from seven groups on silicon. Between channels, a change in the insulator's conduction edge over the channel's valence edge was 0.68 eV off (root mean square), where 0.5 was allowed and predicting no change gives 0.70. A change of insulator was 0.69 eV off for electrons, against 0.64, and 0.87 for holes, against 0.92. Without silica, both were about twice as far off as predicting no change. Against internal photoemission, the conduction edges of insulators other than silica lay 0.5 eV too low on silicon, on average, and 0.5 eV too high on germanium. Barriers for holes were 0.7 eV too high on average, and Al₂O₃'s and HfO₂'s on silicon 0.9 to 2.3 eV too high. Nine of the alloy channels weren't compared, SiGe among them. The channel's gap, which the barrier for electrons subtracts, is unchecked, as are the density, the permittivity and the bonds.", "properties": {}}, "known_limit": "Where our DFT code holds a lanthanide's 4f shell in the core, it uses pslibrary's PAW files with an added f projector. That projector was set by agreement with VASP, so a repeat in VASP isn't wholly independent.", "caveats": ["The potential feels no long-range field, and it sets where the ions near the interface end up, and so the interface's dipole. Melting eight pairs again in r²SCAN moved their mean barriers by up to 0.7 eV, and the standard errors leave that out.", "A stack has a gap if r²SCAN gives it over 0.3 eV at its one k-point. The others are averaged in, and the mean is unsound if they are the majority.", "The learned potential treated Dy as Y. DFT has Dy with its 4f shell in the core, so the edges leave out any 4f levels.", "By our own rule, a cell is partly crystallised if its cations' strongest Bragg peak is over half a perfect crystal's. Glassy ones have 0.15 to 0.4 of it, and some lie between.", "The hybrid's gaps of these glasses can miss those of real films by about 2 eV either way. Silica's is 9.9 eV against a measured 8.9 (Afanas'ev and Stesmans, 2000)."], "this_stack": {"electron_barrier_ev": 2.824, "hole_barrier_ev": 4.135, "r2scan_gap_at_one_k_point_ev": 0.465}, "mean_of_all_stacks": {"electron_barrier_ev": 2.708, "hole_barrier_ev": 4.253, "percent_with_a_gap": 100.0}, "partly_crystallised": false, "strongest_bragg_peak_of_the_cations": 0.175, "mean_atom_of_the_channel_faces": {"bonds_to_insulator_anions": 1.938, "bonds_to_insulator_cations": 0.062, "bonds_along_the_face": 0.125, "share_with_under_four_bonds": 0.0}, "largest_force_left_ev_angstrom": 0.116, "quench_ps": 14.1, "structure_from_learned_potential": {"lattice_angstrom": [[10.88, 0.0, 0.0], [0.0, 10.88, 0.0], [0.0, 0.0, 31.434]], "sites_fractional": [["Si", 0.967, 0.9649, 0.4358], ["Si", 0.2889, 0.2673, 0.4349], ["Si", 0.9819, 0.471, 0.4316], ["Si", 0.234, 0.7523, 0.4326], ["Si", 0.5164, 0.0115, 0.4337], ["Si", 0.7661, 0.2721, 0.4348], ["Si", 0.4816, 0.4867, 0.4363], ["Si", 0.7666, 0.7591, 0.4259], ["Si", 0.1343, 0.3685, 0.3921], ["Si", 0.3808, 0.1233, 0.3895], ["Si", 0.1197, 0.8815, 0.3888], ["Si", 0.373, 0.6286, 0.3929], ["Si", 0.6252, 0.3808, 0.3917], ["Si", 0.8715, 0.1212, 0.3938], ["Si", 0.6277, 0.8797, 0.3879], ["Si", 0.8841, 0.62, 0.3876], ["Si", 0.002, 0.2454, 0.3488], ["Si", 0.2502, 0.0031, 0.3467], ["Si", 0.0035, 0.7502, 0.3453], ["Si", 0.2505, 0.5011, 0.3477], ["Si", 0.5031, 0.2525, 0.347], ["Si", 0.7522, 0.0039, 0.3459], ["Si", 0.4989, 0.7505, 0.3476], ["Si", 0.7496, 0.5008, 0.3462], ["Si", 0.125, 0.125, 0.3028], ["Si", 0.375, 0.375, 0.3028], ["Si", 0.125, 0.625, 0.3028], ["Si", 0.375, 0.875, 0.3028], ["Si", 0.625, 0.125, 0.3028], ["Si", 0.875, 0.375, 0.3028], ["Si", 0.625, 0.625, 0.3028], ["Si", 0.875, 0.875, 0.3028], ["Si", 0.0, 0.0, 0.2596], ["Si", 0.25, 0.25, 0.2596], ["Si", 0.0, 0.5, 0.2596], ["Si", 0.25, 0.75, 0.2596], ["Si", 0.5, 0.0, 0.2596], ["Si", 0.75, 0.25, 0.2596], ["Si", 0.5, 0.5, 0.2596], ["Si", 0.75, 0.75, 0.2596], ["Si", 0.125, 0.375, 0.2163], ["Si", 0.375, 0.125, 0.2163], ["Si", 0.125, 0.875, 0.2163], ["Si", 0.375, 0.625, 0.2163], ["Si", 0.625, 0.375, 0.2163], ["Si", 0.875, 0.125, 0.2163], ["Si", 0.625, 0.875, 0.2163], ["Si", 0.875, 0.625, 0.2163], ["Si", 0.0, 0.25, 0.1731], ["Si", 0.25, 0.0, 0.1731], ["Si", 0.0, 0.75, 0.1731], ["Si", 0.25, 0.5, 0.1731], ["Si", 0.5, 0.25, 0.1731], ["Si", 0.75, 0.0, 0.1731], ["Si", 0.5, 0.75, 0.1731], ["Si", 0.75, 0.5, 0.1731], ["Si", 0.125, 0.125, 0.1298], ["Si", 0.375, 0.375, 0.1298], ["Si", 0.125, 0.625, 0.1298], ["Si", 0.375, 0.875, 0.1298], ["Si", 0.625, 0.125, 0.1298], ["Si", 0.875, 0.375, 0.1298], ["Si", 0.625, 0.625, 0.1298], ["Si", 0.875, 0.875, 0.1298], ["Si", 0.0008, 0.0006, 0.0856], ["Si", 0.2477, 0.2497, 0.0849], ["Si", 0.9987, 0.5014, 0.0846], ["Si", 0.2496, 0.7501, 0.0883], ["Si", 0.503, 0.9961, 0.0876], ["Si", 0.7485, 0.2538, 0.0888], ["Si", 0.5015, 0.4998, 0.0868], ["Si", 0.7476, 0.7526, 0.084], ["Si", 0.124, 0.3753, 0.0402], ["Si", 0.3729, 0.1134, 0.0455], ["Si", 0.1394, 0.8832, 0.045], ["Si", 0.3758, 0.6264, 0.0462], ["Si", 0.6229, 0.3714, 0.0443], ["Si", 0.8702, 0.1302, 0.0463], ["Si", 0.6183, 0.8735, 0.0401], ["Si", 0.872, 0.629, 0.0395], ["Si", 0.9702, 0.2689, 0.9998], ["Si", 0.2995, 0.9504, 0.0003], ["Si", 0.0061, 0.6842, 0.982], ["Si", 0.2334, 0.5295, 0.0012], ["Si", 0.5169, 0.2216, 0.0041], ["Si", 0.7303, 0.025, 0.0029], ["Si", 0.4513, 0.7805, 0.0004], ["Si", 0.7585, 0.4811, 0.9997], ["O", 0.2807, 0.0005, 0.9535], ["O", 0.9995, 0.2242, 0.9519], ["Dy", 0.9499, 0.3047, 0.7261], ["O", 0.4276, 0.8588, 0.7908], ["B", 0.3689, 0.9001, 0.4986], ["O", 0.8758, 0.3717, 0.4391], ["O", 0.6087, 0.6162, 0.8942], ["B", 0.1399, 0.5636, 0.4783], ["O", 0.6934, 0.3106, 0.8266], ["O", 0.6474, 0.3878, 0.7552], ["O", 0.863, 0.7371, 0.8937], ["O", 0.2438, 0.1921, 0.8597], ["B", 0.6319, 0.6189, 0.492], ["O", 0.4597, 0.363, 0.6116], ["O", 0.8999, 0.4911, 0.7144], ["B", 0.8473, 0.5211, 0.7509], ["B", 0.5718, 0.7566, 0.6901], ["O", 0.1421, 0.233, 0.7285], ["Dy", 0.3552, 0.627, 0.5392], ["O", 0.632, 0.6592, 0.6687], ["Dy", 0.4162, 0.2731, 0.8374], ["B", 0.7362, 0.3394, 0.7841], ["B", 0.4307, 0.9871, 0.7917], ["O", 0.5257, 0.6116, 0.5838], ["O", 0.4282, 0.0499, 0.8285], ["Dy", 0.6077, 0.0521, 0.7136], ["B", 0.3833, 0.5375, 0.8087], ["O", 0.5314, 0.9683, 0.5779], ["B", 0.5377, 0.4388, 0.7578], ["B", 0.4313, 0.7472, 0.8069], ["O", 0.4912, 0.715, 0.8454], ["B", 0.9587, 0.169, 0.6323], ["Dy", 0.8993, 0.6271, 0.8313], ["O", 0.2815, 0.8104, 0.4791], ["O", 0.7757, 0.9376, 0.8799], ["O", 0.7379, 0.6545, 0.6022], ["O", 0.0218, 0.4715, 0.847], ["O", 0.8192, 0.9897, 0.9652], ["O", 0.8638, 0.8568, 0.4474], ["Dy", 0.8248, 0.8282, 0.7385], ["B", 0.0597, 0.3641, 0.831], ["Dy", 0.3838, 0.5908, 0.9064], ["O", 0.1678, 0.7034, 0.5559], ["B", 0.625, 0.1865, 0.4936], ["Dy", 0.4396, 0.5553, 0.6443], ["B", 0.7845, 0.8211, 0.875], ["O", 0.4476, 0.9824, 0.669], ["O", 0.2519, 0.1983, 0.4787], ["O", 0.0948, 0.9793, 0.5838], ["O", 0.0889, 0.06, 0.8829], ["B", 0.4219, 0.8725, 0.6526], ["O", 0.4809, 0.458, 0.7961], ["B", 0.4415, 0.8888, 0.5765], ["B", 0.7693, 0.235, 0.8505], ["O", 0.2688, 0.5021, 0.9531], ["B", 0.437, 0.3468, 0.7014], ["O", 0.8025, 0.2493, 0.8916], ["O", 0.3937, 0.3694, 0.448], ["O", 0.4874, 0.2367, 0.7052], ["O", 0.0098, 0.8368, 0.7136], ["O", 0.0661, 0.7078, 0.8779], ["O", 0.3453, 0.1837, 0.631], ["O", 0.3771, 0.6495, 0.7871], ["O", 0.1726, 0.1587, 0.5463], ["B", 0.3743, 0.3025, 0.635], ["Dy", 0.8976, 0.068, 0.9093], ["O", 0.4585, 0.2944, 0.9648], ["O", 0.3068, 0.2717, 0.7757], ["O", 0.6233, 0.1248, 0.9888], ["O", 0.7439, 0.0021, 0.7722], ["O", 0.0306, 0.993, 0.4805], ["B", 0.4582, 0.2821, 0.9207], ["O", 0.1659, 0.853, 0.8325], ["B", 0.0805, 0.8629, 0.7998], ["O", 0.1261, 0.9378, 0.767], ["O", 0.473, 0.4584, 0.7197], ["O", 0.5239, 0.5512, 0.4842], ["B", 0.7868, 0.0614, 0.6541], ["O", 0.462, 0.723, 0.9541], ["B", 0.1257, 0.169, 0.8671], ["O", 0.7016, 0.5269, 0.9542], ["O", 0.2739, 0.7786, 0.8907], ["O", 0.1368, 0.6486, 0.0029], ["Dy", 0.1216, 0.8769, 0.5252], ["B", 0.9828, 0.7189, 0.9135], ["B", 0.1804, 0.6741, 0.5991], ["O", 0.8134, 0.6345, 0.7654], ["O", 0.1555, 0.9782, 0.6917], ["O", 0.3772, 0.8478, 0.6122], ["O", 0.5956, 0.1195, 0.4565], ["O", 0.0338, 0.4953, 0.48], ["O", 0.2874, 0.0027, 0.514], ["B", 0.1701, 0.7769, 0.8681], ["B", 0.7074, 0.5484, 0.9109], ["O", 0.2804, 0.5945, 0.6062], ["Dy", 0.304, 0.117, 0.703], ["O", 0.818, 0.1321, 0.8298], ["O", 0.9767, 0.5957, 0.9394], ["O", 0.8859, 0.0625, 0.6246], ["O", 0.0419, 0.2666, 0.8601], ["B", 0.6067, 0.6958, 0.8603], ["O", 0.3386, 0.3695, 0.6729], ["O", 0.4029, 0.8317, 0.5382], ["O", 0.6806, 0.6324, 0.5313], ["O", 0.709, 0.753, 0.8445], ["O", 0.6764, 0.116, 0.6461], ["O", 0.871, 0.384, 0.9857], ["O", 0.109, 0.7235, 0.6286], ["O", 0.0617, 0.1855, 0.6082], ["O", 0.4368, 0.0421, 0.7528], ["O", 0.926, 0.2422, 0.6641], ["O", 0.7275, 0.258, 0.4851], ["B", 0.0996, 0.918, 0.7246], ["O", 0.8422, 0.4243, 0.7835], ["O", 0.7785, 0.2166, 0.762], ["O", 0.9694, 0.8063, 0.7993], ["O", 0.8279, 0.7607, 0.6613], ["O", 0.0956, 0.3416, 0.7899], ["O", 0.8053, 0.9993, 0.6908], ["O", 0.5661, 0.1886, 0.5302], ["O", 0.7951, 0.5085, 0.8845], ["B", 0.7804, 0.1095, 0.7881], ["Dy", 0.002, 0.8758, 0.6453], ["B", 0.1891, 0.2795, 0.7658], ["O", 0.3181, 0.5037, 0.8418], ["O", 0.4489, 0.7615, 0.6755], ["B", 0.6455, 0.6304, 0.5735], ["B", 0.2391, 0.1212, 0.512], ["Dy", 0.3099, 0.0075, 0.8869], ["O", 0.0105, 0.8007, 0.9486], ["Dy", 0.9444, 0.3953, 0.9113], ["O", 0.687, 0.6744, 0.4588], ["O", 0.465, 0.9268, 0.4718], ["O", 0.4616, 0.3868, 0.8968], ["O", 0.2482, 0.5315, 0.4938], ["B", 0.1105, 0.1039, 0.5797], ["O", 0.623, 0.8347, 0.7167], ["B", 0.7402, 0.6921, 0.6443], ["O", 0.4509, 0.1711, 0.9009], ["O", 0.1215, 0.6708, 0.4539], ["Dy", 0.5351, 0.1552, 0.5964]]}, "structure_after_r2scan": {"lattice_angstrom": [[10.88, 0.0, 0.0], [0.0, 10.88, 0.0], [0.0, 0.0, 31.434]], "sites_fractional": [["Si", 0.9662, 0.9645, 0.434], ["Si", 0.2868, 0.2653, 0.4341], ["Si", 0.9812, 0.4705, 0.4301], ["Si", 0.2333, 0.7519, 0.4308], ["Si", 0.5163, 0.0093, 0.433], ["Si", 0.7661, 0.2734, 0.4333], ["Si", 0.4786, 0.4838, 0.4346], ["Si", 0.7661, 0.7589, 0.4244], ["Si", 0.1334, 0.3673, 0.3917], ["Si", 0.3792, 0.1206, 0.3895], ["Si", 0.1191, 0.8824, 0.3877], ["Si", 0.371, 0.6266, 0.392], ["Si", 0.6241, 0.3801, 0.3909], ["Si", 0.8704, 0.1216, 0.3934], ["Si", 0.6266, 0.8783, 0.3873], ["Si", 0.8836, 0.6196, 0.387], ["Si", 0.001, 0.2448, 0.3483], ["Si", 0.25, 0.0027, 0.3458], ["Si", 0.003, 0.7493, 0.3447], ["Si", 0.249, 0.4993, 0.347], ["Si", 0.502, 0.2508, 0.3467], ["Si", 0.7516, 0.0033, 0.3455], ["Si", 0.4979, 0.7495, 0.3469], ["Si", 0.7492, 0.5004, 0.3457], ["Si", 0.125, 0.125, 0.3028], ["Si", 0.375, 0.375, 0.3028], ["Si", 0.125, 0.625, 0.3028], ["Si", 0.375, 0.875, 0.3028], ["Si", 0.625, 0.125, 0.3028], ["Si", 0.875, 0.375, 0.3028], ["Si", 0.625, 0.625, 0.3028], ["Si", 0.875, 0.875, 0.3028], ["Si", 0.0, 0.0, 0.2596], ["Si", 0.25, 0.25, 0.2596], ["Si", 0.0, 0.5, 0.2596], ["Si", 0.25, 0.75, 0.2596], ["Si", 0.5, 0.0, 0.2596], ["Si", 0.75, 0.25, 0.2596], ["Si", 0.5, 0.5, 0.2596], ["Si", 0.75, 0.75, 0.2596], ["Si", 0.125, 0.375, 0.2163], ["Si", 0.375, 0.125, 0.2163], ["Si", 0.125, 0.875, 0.2163], ["Si", 0.375, 0.625, 0.2163], ["Si", 0.625, 0.375, 0.2163], ["Si", 0.875, 0.125, 0.2163], ["Si", 0.625, 0.875, 0.2163], ["Si", 0.875, 0.625, 0.2163], ["Si", 0.0, 0.25, 0.1731], ["Si", 0.25, 0.0, 0.1731], ["Si", 0.0, 0.75, 0.1731], ["Si", 0.25, 0.5, 0.1731], ["Si", 0.5, 0.25, 0.1731], ["Si", 0.75, 0.0, 0.1731], ["Si", 0.5, 0.75, 0.1731], ["Si", 0.75, 0.5, 0.1731], ["Si", 0.125, 0.125, 0.1298], ["Si", 0.375, 0.375, 0.1298], ["Si", 0.125, 0.625, 0.1298], ["Si", 0.375, 0.875, 0.1298], ["Si", 0.625, 0.125, 0.1298], ["Si", 0.875, 0.375, 0.1298], ["Si", 0.625, 0.625, 0.1298], ["Si", 0.875, 0.875, 0.1298], ["Si", 0.9971, 0.0031, 0.0853], ["Si", 0.2461, 0.2503, 0.0845], ["Si", 0.9969, 0.5007, 0.0839], ["Si", 0.2509, 0.7492, 0.0884], ["Si", 0.5033, 0.9949, 0.0876], ["Si", 0.7477, 0.2546, 0.0885], ["Si", 0.5, 0.5005, 0.0864], ["Si", 0.7468, 0.7525, 0.0837], ["Si", 0.1211, 0.3745, 0.0388], ["Si", 0.3699, 0.1105, 0.0462], ["Si", 0.1532, 0.8993, 0.0479], ["Si", 0.3748, 0.6269, 0.0451], ["Si", 0.6186, 0.3697, 0.0437], ["Si", 0.867, 0.1302, 0.0453], ["Si", 0.6167, 0.8712, 0.0394], ["Si", 0.8658, 0.625, 0.0385], ["Si", 0.9655, 0.2684, 0.999], ["Si", 0.3051, 0.9481, 0.9987], ["Si", 0.9973, 0.6774, 0.9807], ["Si", 0.2278, 0.5327, 0.0012], ["Si", 0.5145, 0.2179, 0.0044], ["Si", 0.7275, 0.024, 0.0028], ["Si", 0.4521, 0.7782, 0.9993], ["Si", 0.753, 0.4782, 0.9984], ["O", 0.2803, 0.9993, 0.9524], ["O", 0.9925, 0.2213, 0.9507], ["Dy", 0.947, 0.2909, 0.7264], ["O", 0.4049, 0.8587, 0.7897], ["B", 0.3703, 0.8983, 0.4974], ["O", 0.8735, 0.3744, 0.4393], ["O", 0.6, 0.6133, 0.892], ["B", 0.1384, 0.5676, 0.4766], ["O", 0.682, 0.2931, 0.8239], ["O", 0.6393, 0.3716, 0.7525], ["O", 0.8553, 0.728, 0.8927], ["O", 0.2389, 0.1881, 0.8567], ["B", 0.6314, 0.6166, 0.4901], ["O", 0.4587, 0.3537, 0.6088], ["O", 0.897, 0.4768, 0.7137], ["B", 0.8415, 0.5066, 0.7498], ["B", 0.5658, 0.7445, 0.6884], ["O", 0.1435, 0.2268, 0.7277], ["Dy", 0.3549, 0.6245, 0.5359], ["O", 0.6267, 0.6478, 0.6669], ["Dy", 0.4131, 0.2731, 0.8377], ["B", 0.7271, 0.3237, 0.7816], ["B", 0.4211, 0.9864, 0.7907], ["O", 0.5241, 0.6038, 0.5816], ["O", 0.4264, 0.0497, 0.8273], ["Dy", 0.601, 0.0413, 0.7123], ["B", 0.3833, 0.5346, 0.807], ["O", 0.5248, 0.9629, 0.5796], ["B", 0.5331, 0.4301, 0.7559], ["B", 0.4218, 0.7474, 0.8056], ["O", 0.4859, 0.7207, 0.8435], ["B", 0.9581, 0.1544, 0.6325], ["Dy", 0.891, 0.6192, 0.8305], ["O", 0.2881, 0.8065, 0.477], ["O", 0.7757, 0.9317, 0.8785], ["O", 0.7354, 0.6456, 0.6009], ["O", 0.0129, 0.4642, 0.845], ["O", 0.8129, 0.9868, 0.964], ["O", 0.862, 0.8575, 0.446], ["Dy", 0.8187, 0.8157, 0.7371], ["B", 0.0533, 0.3564, 0.83], ["Dy", 0.3778, 0.5905, 0.9062], ["O", 0.1662, 0.6949, 0.5527], ["B", 0.6275, 0.1826, 0.4921], ["Dy", 0.4354, 0.5459, 0.6409], ["B", 0.7804, 0.815, 0.874], ["O", 0.4397, 0.9698, 0.6693], ["O", 0.2477, 0.1995, 0.4786], ["O", 0.0906, 0.9659, 0.5812], ["O", 0.0883, 0.0549, 0.8827], ["B", 0.4142, 0.8612, 0.6521], ["O", 0.4827, 0.4577, 0.7944], ["B", 0.4348, 0.8839, 0.5765], ["B", 0.7615, 0.221, 0.848], ["O", 0.2624, 0.5067, 0.9527], ["B", 0.4312, 0.3387, 0.6995], ["O", 0.7957, 0.2389, 0.8888], ["O", 0.3936, 0.3655, 0.4474], ["O", 0.481, 0.2281, 0.7025], ["O", 0.0054, 0.8223, 0.712], ["O", 0.058, 0.7021, 0.8762], ["O", 0.3448, 0.1745, 0.6287], ["O", 0.3745, 0.6464, 0.7857], ["O", 0.1634, 0.1486, 0.5446], ["B", 0.3728, 0.2936, 0.6324], ["Dy", 0.8956, 0.0627, 0.9095], ["O", 0.4538, 0.2909, 0.9652], ["O", 0.3058, 0.2792, 0.7752], ["O", 0.6201, 0.1228, 0.9875], ["O", 0.7344, 0.9883, 0.7707], ["O", 0.0307, 0.9911, 0.4789], ["B", 0.45, 0.2799, 0.9213], ["O", 0.1531, 0.849, 0.8305], ["B", 0.0667, 0.8587, 0.7984], ["O", 0.1082, 0.9365, 0.7656], ["O", 0.4673, 0.4498, 0.7182], ["O", 0.5238, 0.5484, 0.4822], ["B", 0.7842, 0.0491, 0.6537], ["O", 0.4597, 0.7232, 0.9522], ["B", 0.1221, 0.1642, 0.8662], ["O", 0.6957, 0.5226, 0.9522], ["O", 0.266, 0.7754, 0.8879], ["O", 0.13, 0.6516, 0.0019], ["Dy", 0.1216, 0.869, 0.5211], ["B", 0.9757, 0.7118, 0.9123], ["B", 0.1769, 0.6638, 0.5956], ["O", 0.808, 0.6203, 0.7642], ["O", 0.1462, 0.9693, 0.6902], ["O", 0.3697, 0.8393, 0.6115], ["O", 0.5954, 0.1195, 0.4546], ["O", 0.0339, 0.4977, 0.4782], ["O", 0.2843, 0.9995, 0.5111], ["B", 0.1607, 0.773, 0.8662], ["B", 0.698, 0.5437, 0.9089], ["O", 0.2788, 0.5867, 0.6028], ["Dy", 0.2982, 0.1072, 0.6997], ["O", 0.8139, 0.1205, 0.827], ["O", 0.9717, 0.5878, 0.9378], ["O", 0.8837, 0.0494, 0.6244], ["O", 0.037, 0.2608, 0.8599], ["B", 0.5997, 0.6946, 0.8585], ["O", 0.3364, 0.3628, 0.6696], ["O", 0.3987, 0.83, 0.5378], ["O", 0.6804, 0.6272, 0.5297], ["O", 0.7041, 0.7482, 0.8428], ["O", 0.6746, 0.1053, 0.6456], ["O", 0.8648, 0.381, 0.9836], ["O", 0.1026, 0.7089, 0.6252], ["O", 0.0612, 0.1696, 0.6085], ["O", 0.4288, 0.0401, 0.7514], ["O", 0.9251, 0.2281, 0.6641], ["O", 0.7278, 0.2564, 0.4837], ["B", 0.0892, 0.9097, 0.7231], ["O", 0.8328, 0.4084, 0.7818], ["O", 0.7708, 0.2014, 0.7593], ["O", 0.957, 0.7997, 0.7978], ["O", 0.8234, 0.748, 0.6608], ["O", 0.0895, 0.3313, 0.7891], ["O", 0.8007, 0.9855, 0.6901], ["O", 0.5713, 0.1797, 0.5293], ["O", 0.7834, 0.5011, 0.8818], ["B", 0.7732, 0.0956, 0.786], ["Dy", 0.9983, 0.8609, 0.6436], ["B", 0.1885, 0.2771, 0.7648], ["O", 0.3185, 0.4994, 0.8401], ["O", 0.443, 0.7488, 0.6737], ["B", 0.6441, 0.623, 0.5715], ["B", 0.2331, 0.117, 0.5102], ["Dy", 0.3065, 0.0066, 0.8857], ["O", 0.0026, 0.7942, 0.9472], ["Dy", 0.9321, 0.3884, 0.9102], ["O", 0.6856, 0.6765, 0.4579], ["O", 0.4704, 0.9267, 0.4727], ["O", 0.4528, 0.3852, 0.8974], ["O", 0.2499, 0.5341, 0.4889], ["B", 0.1062, 0.0906, 0.5781], ["O", 0.6164, 0.8236, 0.7148], ["B", 0.7359, 0.6803, 0.6431], ["O", 0.4412, 0.1697, 0.9008], ["O", 0.1175, 0.6794, 0.4545], ["Dy", 0.5388, 0.1507, 0.5949]]}, "definitions": "The barrier for holes is the channel's valence edge less the insulator's, and that for electrons is the insulator's conduction edge less the channel's. By our own rule, the glass's valence edge passes over one filled level for every 20 anions, which in oxides usually puts it 0.2 to 0.7 eV under the highest, and with nitrogen can put it further. Its conduction edge passes over up to as many empty levels that are spread over fewer than ten atoms.", "run_times": ["r²SCAN and HSE06 on the channel's crystal in our DFT code (8 atoms): 26 s on 16 vCPUs (Intel Xeon).", "melt, quench and vibrations of the glass with PET-MAD, 6 runs (125 atoms): 1,876 to 4,051 s each on 4 vCPUs (AMD EPYC, Intel Xeon).", "r²SCAN relaxation of the glass in our DFT code, 6 runs (125 atoms): 214 to 1,326 s each on 16 vCPUs (AMD EPYC, Intel Xeon).", "levels of the glass in our DFT code, once with HSE06 and twice with dielectric-dependent PBE0, 6 runs (125 atoms): 291 to 507 s each on 16 vCPUs (AMD EPYC, Intel Xeon).", "melt and quench of the insulator on the channel with PET-MAD, 10 runs (229 atoms): 967 to 2,724 s each on 16 vCPUs (AMD EPYC, Intel Xeon).", "r²SCAN relaxation of the stack in our DFT code, 10 runs (229 atoms): 106 to 432 s each on 16 vCPUs (AMD EPYC, Intel Xeon)."]}